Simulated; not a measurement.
{"formula": "La3CuZn", "space_group": "Cmcm", "property": "magnetic moments under pressure", "method": {"name": "r²SCAN, from cells of slightly less and more volume with the shape and atoms relaxed, at 0 K", "program": "dft", "known_error": "In our tests of r²SCAN on three strongly magnetic metals, the net moment's fall with pressure was within 12% of the measured one in two of them, but three times too small in YFe₂, and in 29 crystals whose d ln m/d ln V was 1 or more, another meta-GGA found no magnetic order in half, and typically differed by a factor of two in the rest."}, "caution": "Some of these results are doubtful; see the notes after them.", "structure": {"cell": {"a": 5.303, "b": 19.884, "c": 5.295}, "sites": [["La", "4c", 0, 0.0685, 0.25], ["La", "4c", 0, 0.2492, 0.25], ["La", "4c", 0, 0.4292, 0.25], ["Cu", "4c", 0, 0.6566, 0.25], ["Zn", "4c", 0, 0.8437, 0.25]], "relaxed_in": "r²SCAN", "starting_structure": "a calculated one from the Alexandria database"}, "values": {"log_moment_slope_with_log_volume": 1.56, "hydrostatic_bulk_modulus_GPa": 38.8}, "ground_state": {"method": "r²SCAN", "program": "dft", "energy_above_hull_meV_per_atom": 39, "magnetic_order": "antiferromagnetic"}, "notes_on_the_results": {"notes": ["With 2% less and more volume (steps of 0.02 in ln V), and the shape and atoms relaxed, in the same magnetic order, the pressure changes by +0.78 and −0.77 GPa, which is a bulk modulus of 38.8 GPa. Each 1% of volume changes a by 0.26%, b by 0.48% and c by 0.26%.", "The integral of the spin density's size, which is 0.24 μB per atom, changes by −3.54% when squeezed and by +2.71% when stretched, so d ln m/d ln V is 1.56.", "Its elastic constants give a hydrostatic bulk modulus of 36.2 GPa instead, so the modulus and any slopes are rough.", "The remaining notes are on the crystal's structure and ground state.", "DFT often gives a metal weak moments that the real one lacks, so this one's may not be real."]}, "run_times": {"this_property": ["r²SCAN relaxation in a fixed cell, 8 runs (20 atoms, 168 k-points, spin-polarised): from 72 s (1 step) to 5.4 min (4 steps) on 16 vCPUs, summing to 21 min."]}}